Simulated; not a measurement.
{"formula": "Sr2ZnPtO6", "space_group": "R-3", "property": "magnetic ordering temperature, exchange couplings and magnons", "method": {"name": "r²SCAN linear response, with a classical Monte Carlo", "program": "The DFT code and UppASD 6.0.2"}, "notes": ["These values belong to the calculated collinear order, which may well not be the real one, and another order would have others.", "The spins are turned slightly, with all the electrons free to relax, and the energy is mapped on E = −Σ J e·e over pairs of unit vectors, so a positive J favours parallel spins.", "The Curie–Weiss temperature is much rougher than an ordering temperature, and can have the wrong sign where couplings compete.", "A coupling's neighbours are the number of such pairs that an atom of its first site has, on average.", "The values leave out spin–orbit coupling.", "The remaining notes are on the crystal's structure and ground state.", "Without a U, r²SCAN can turn an insulating oxide or halide with moments into a metal.", "The magnetic orders were compared without spin–orbit coupling, which is strong on Pt, and can change which is lowest.", "r²SCAN can give a metal moments that are too large, or that the real one lacks, and can choose the wrong order."], "caution": "Some of these results are doubtful; see the notes after them.", "structure": {"cell": {"a": 5.643, "c": 13.498}, "sites": [["Sr", "6c", 0, 0, 0.2498], ["Zn", "3a", 0, 0, 0], ["Pt", "3b", 0, 0, 0.5], ["O", "18f", 0.0101, 0.4522, 0.2488]], "relaxed_in": "r²SCAN", "starting_structure": "a calculated one from the Open Quantum Materials Database"}, "values": {"curie_temperature_K": 162, "mean_field_temperature_K": 220, "curie_weiss_temperature_K": 220, "model_keeps_the_order": true, "magnon_bandwidth_meV": 93, "spin_wave_stiffness_meV_Å2": 243, "exchange_stiffness_pJ_per_m": 1.6, "mean_spins_with_what_they_induce_μB": {"Pt": 2.0}, "chief_couplings": [{"pair": "Pt–Pt", "distance_Å": 5.56, "neighbours": 6, "J_meV": 6.89}, {"pair": "Pt–Pt", "distance_Å": 5.64, "neighbours": 6, "J_meV": 4.82}, {"pair": "Pt–Pt", "distance_Å": 7.92, "neighbours": 6, "J_meV": -2.11}, {"pair": "Pt–Pt", "distance_Å": 9.57, "neighbours": 6, "J_meV": -0.37}, {"pair": "Pt–Pt", "distance_Å": 9.72, "neighbours": 6, "J_meV": -0.12}, {"pair": "Pt–Pt", "distance_Å": 9.72, "neighbours": 6, "J_meV": 0.12}]}, "ground_state": {"method": "r²SCAN", "program": "dft", "energy_above_hull_meV_per_atom": 34, "magnetic_order": "ferromagnetic"}, "notes_on_the_results": {"notes": ["An oxide or a halide without a gap is often a false metal, whose couplings can be far from the real crystal's.", "In this calculation it is a metal. The moment on O (0.20 μB) counts as induced, and not as a spin. Induced moments are by Hirshfeld's partitioning.", "All of one atom's couplings add up to: Pt +56.8 meV. The model fades them out between 12 and 24 Å, and each sum is of the faded ones, though the chief couplings are given whole.", "In the model this order is stable against every small turn, so no spiral, canting or other order lies lower.", "The magnons are from linear spin-wave theory without anisotropy. The higher magnons would be broadened by the electrons' spin flips.", "The response is on a k-mesh of 729 points, with a smearing of 0.1 eV.", "A metal's distant couplings converge slowly. In our test on 142 metals of up to 16 atoms, by the force theorem, a k-mesh 1.5 times as fine, with the couplings faded out by 36 Å, changed the mean-field temperature by a median 1%. It changed those stiffnesses and magnon speeds that we would give as values by a median 3%, and one in ten by over 14%, and it reversed the order's stability against small turns in 9 of the metals.", "The remaining notes are on the crystal's structure and ground state.", "By the formula's charges, its Pt has four 5d electrons, and in an octahedron spin–orbit coupling usually leaves such an ion with no moment (J = 0). So the real crystal may well have no moments on Pt, and no order of them. In our tests K₂OsBr₆ and Ba₂YIrO₆ kept their moments even with the coupling, though both are really non-magnetic (Warzanowski et al., doi:10.1103/PhysRevB.108.125120, 2023; and Hammerath et al., arXiv:1707.06027, 2017)."]}, "run_times": {"this_property": ["r²SCAN single point (10 atoms, 5×5×5 k-mesh, spin-polarised, light settings): 7 s on 4 vCPUs (AMD EPYC).", "r²SCAN single point with exchange couplings (10 atoms, 9×9×9 k-mesh, spin-polarised): 6.0 min on 8 vCPUs (Intel Xeon).", "UppASD, classical Heisenberg Monte Carlo temperature scan with the model's ground state and spin waves (1 spin and 229 couplings per cell, supercells of some thousands of spins): 3.5 min on 2 vCPUs (AMD EPYC).", "Together these used 55 vCPU-minutes."]}}